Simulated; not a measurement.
{"material": "Mo(110) on RuSi(110) (caesium chloride structure)", "family": "metal films on silicides and a germanide", "design": {"metal": "Mo(110)", "substrate": "RuSi(110)"}, "interface": "Mo(110) on RuSi(110) (caesium chloride structure)", "metal_structure": "bcc", "model": "A clean film on a clean face, at 0 K. It is strained to a common cell with at least six of its atoms to a layer, and never to a smaller one or a multiple of that, even where the two lattices match, so it usually meets the face at many different sites. The work of adhesion is the work to part them, or twice the metal's surface energy if that is less. The contact angle follows from it by the Young–Dupré equation.", "method": "r²SCAN+rVV10 with PAW at 450 eV, in the DFT code. The learned potential PET-MAD searched for the face's reconstruction and the film's placing, and DFT relaxed the lowest that it found, with the ceramic's lower half held and the film's outer layers rigid. There is no dipole correction. Each material's crystal and surface energy, and an insulator's band edges, were calculated once beforehand, and aren't among this design's timed runs.", "check_against_measurements": {"summary": "No measurement of wetting was found for these crystals, so the values are unchecked. On insulating oxides and halides, the same method's changes were 0.73 J/m² off, against 0.84 for predicting none.", "properties": {}}, "work_of_adhesion_J_per_m2": 4.4, "work_to_part_J_per_m2": 4.4, "work_to_part_before_sides_relax_J_per_m2": 4.64, "work_to_part_by_PET_MAD_J_per_m2": 3.87, "contact_angle_degrees": 72, "metal_surface_energy_J_per_m2": 3.37, "ceramic_surface_energy_mean_of_both_faces_J_per_m2": 2.08, "first_layer_above_highest_ceramic_atom_angstrom": 2.21, "first_layer_to_nearest_ceramic_atom": {"Mo–Si": {"least_angstrom": 2.47, "mean_angstrom": 2.67}, "Mo–Ru": {"least_angstrom": 2.54, "mean_angstrom": 2.8}}, "in_the_top_angstrom_of_a_cell_of_the_bare_face": "1 Si and 1 Ru", "area_angstrom2": 95.7, "film_principal_strains": [0.0126, -0.0341], "angle_as_laid_between_film_shortest_in_plane_bond_and_face_shortest_repeat_degrees": 25.2, "k_mesh": [5, 2, 1], "crystals": ["RuSi is indexed in Pm-3m, with a = 2.908 Å, as DFT relaxed it. It started from the Materials Project's entry mp-381, which PET-MAD relaxed first."], "structure_relaxed_by_PET_MAD": {"cell_angstrom": [[-4.113, 2.908, 0.0], [-12.338, -14.541, 0.0], [0.0, 0.0, 26.25]], "elements": ["Si", "Si", "Si", "Si", "Si", "Si", "Si", "Si", "Ru", "Ru", "Ru", "Ru", "Ru", "Ru", "Ru", "Ru", "Si", "Si", "Si", "Si", "Si", "Si", "Si", "Si", "Ru", "Ru", "Ru", "Ru", "Ru", "Ru", "Ru", "Ru", "Si", "Si", "Si", "Si", "Si", "Si", "Si", "Si", "Ru", "Ru", "Ru", "Ru", "Ru", "Ru", "Ru", "Ru", "Si", "Si", "Si", "Si", "Si", "Si", "Si", "Si", "Ru", "Ru", "Ru", "Ru", "Ru", "Ru", "Ru", "Ru", "Mo", "Mo", "Mo", "Mo", "Mo", "Mo", "Mo", "Mo", "Mo", "Mo", "Mo", "Mo", "Mo", "Mo", "Mo", "Mo", "Mo", "Mo", "Mo", "Mo", "Mo", "Mo", "Mo", "Mo", "Mo", "Mo", "Mo", "Mo", "Mo", "Mo", "Mo", "Mo", "Mo", "Mo", "Mo", "Mo", "Mo", "Mo", "Mo", "Mo", "Mo", "Mo", "Mo", "Mo", "Mo", "Mo", "Mo", "Mo", "Mo", "Mo", "Mo", "Mo", "Mo", "Mo", "Mo", "Mo"], "positions_angstrom": [[-14.392, -10.175, 5.5], [-10.279, -7.267, 5.5], [-10.279, -10.175, 5.5], [-6.166, -7.267, 5.5], [-6.166, -1.45, 5.5], [-6.166, -4.359, 5.5], [-14.392, -13.083, 5.5], [-2.054, -1.45, 5.5], [-12.337, -11.634, 5.63], [-8.225, -8.726, 5.63], [-12.337, -8.726, 5.63], [-8.225, -5.818, 5.63], [-4.112, -2.909, 5.63], [-8.225, -2.909, 5.63], [-4.112, 2.907, 5.63], [-4.112, -0.001, 5.63], [-12.338, -10.178, 7.602], [-8.225, -7.27, 7.602], [-12.338, -7.27, 7.602], [-8.225, -4.362, 7.602], [-4.113, -1.454, 7.602], [-4.113, -4.362, 7.602], [-12.338, -13.086, 7.602], [-4.113, 1.454, 7.602], [-14.394, -11.632, 7.602], [-10.282, -8.724, 7.602], [-10.282, -11.632, 7.602], [-10.282, -5.816, 7.602], [-6.169, -2.908, 7.602], [-6.169, -5.816, 7.602], [-2.056, 0.0, 7.602], [-6.169, 0.0, 7.602], [-14.416, -10.161, 9.616], [-10.283, -7.27, 9.666], [-10.302, -10.138, 9.656], [-6.15, -7.31, 9.657], [-6.151, -1.485, 9.688], [-6.15, -4.381, 9.616], [-2.076, 1.487, 9.688], [-2.058, -1.453, 9.653], [-12.384, -11.621, 9.642], [-8.226, -8.722, 9.74], [-12.336, -8.697, 9.618], [-8.23, -5.838, 9.618], [-4.14, -2.919, 9.62], [-8.18, -2.914, 9.643], [0.027, 0.018, 9.621], [-4.114, 0.004, 9.677], [-12.307, -10.222, 11.588], [-8.089, -7.275, 11.745], [-12.478, -7.263, 11.744], [-8.258, -4.315, 11.59], [-4.166, -1.332, 11.839], [-4.043, -4.397, 11.799], [-12.412, -13.05, 11.794], [-4.062, 1.322, 11.842], [-14.453, -11.496, 11.732], [-10.407, -8.67, 11.764], [-10.3, -11.594, 11.609], [-10.158, -5.873, 11.766], [-6.113, -3.043, 11.731], [-6.155, -5.855, 11.609], [-1.979, 0.022, 11.631], [-6.251, -0.018, 11.628], [-19.298, -11.781, 14.095], [-16.566, -11.952, 14.005], [-17.976, -9.396, 14.052], [-20.456, -14.241, 14.006], [-17.725, -14.412, 14.097], [-21.656, -16.649, 14.053], [-23.159, -13.89, 14.054], [-25.46, -19.009, 14.078], [-22.872, -19.135, 14.009], [-24.292, -16.508, 13.948], [-26.488, -21.595, 14.009], [-23.902, -21.722, 14.077], [-27.703, -24.084, 14.048], [-29.183, -21.32, 13.948], [-19.96, -10.392, 16.288], [-17.32, -10.633, 16.278], [-14.647, -10.839, 16.256], [-21.175, -12.893, 16.287], [-18.511, -13.097, 16.288], [-22.375, -15.354, 16.257], [-19.704, -15.56, 16.279], [-26.156, -17.634, 16.265], [-23.531, -17.847, 16.255], [-20.894, -18.059, 16.252], [-27.318, -20.19, 16.265], [-24.681, -20.366, 16.289], [-28.468, -22.675, 16.251], [-25.832, -22.885, 16.254], [-19.248, -11.748, 18.528], [-16.604, -11.955, 18.528], [-18.073, -9.255, 18.528], [-20.423, -14.24, 18.528], [-17.779, -14.448, 18.528], [-21.598, -16.733, 18.528], [-23.067, -14.033, 18.528], [-25.417, -19.018, 18.528], [-22.773, -19.226, 18.528], [-24.242, -16.525, 18.528], [-26.592, -21.511, 18.528], [-23.948, -21.718, 18.528], [-27.767, -24.003, 18.528], [-29.236, -21.303, 18.528], [-19.982, -10.397, 20.75], [-17.338, -10.605, 20.75], [-14.694, -10.813, 20.75], [-21.157, -12.89, 20.75], [-18.513, -13.098, 20.75], [-22.332, -15.383, 20.75], [-19.688, -15.59, 20.75], [-26.151, -17.668, 20.75], [-23.507, -17.875, 20.75], [-20.864, -18.083, 20.75], [-27.326, -20.16, 20.75], [-24.682, -20.368, 20.75], [-28.501, -22.653, 20.75], [-25.858, -22.861, 20.75]]}, "structure_relaxed_by_DFT": {"cell_angstrom": [[-4.113, 2.908, 0.0], [-12.338, -14.541, 0.0], [0.0, 0.0, 26.25]], "elements": ["Si", "Si", "Si", "Si", "Si", "Si", "Si", "Si", "Ru", "Ru", "Ru", "Ru", "Ru", "Ru", "Ru", "Ru", "Si", "Si", "Si", "Si", "Si", "Si", "Si", "Si", "Ru", "Ru", "Ru", "Ru", "Ru", "Ru", "Ru", "Ru", "Si", "Si", "Si", "Si", "Si", "Si", "Si", "Si", "Ru", "Ru", "Ru", "Ru", "Ru", "Ru", "Ru", "Ru", "Si", "Si", "Si", "Si", "Si", "Si", "Si", "Si", "Ru", "Ru", "Ru", "Ru", "Ru", "Ru", "Ru", "Ru", "Mo", "Mo", "Mo", "Mo", "Mo", "Mo", "Mo", "Mo", "Mo", "Mo", "Mo", "Mo", "Mo", "Mo", "Mo", "Mo", "Mo", "Mo", "Mo", "Mo", "Mo", "Mo", "Mo", "Mo", "Mo", "Mo", "Mo", "Mo", "Mo", "Mo", "Mo", "Mo", "Mo", "Mo", "Mo", "Mo", "Mo", "Mo", "Mo", "Mo", "Mo", "Mo", "Mo", "Mo", "Mo", "Mo", "Mo", "Mo", "Mo", "Mo", "Mo", "Mo", "Mo", "Mo", "Mo", "Mo"], "positions_angstrom": [[-14.392, -10.175, 5.5], [-10.279, -7.267, 5.5], [-10.279, -10.175, 5.5], [-6.166, -7.267, 5.5], [-6.166, -1.45, 5.5], [-6.166, -4.359, 5.5], [-14.392, -13.083, 5.5], [-2.054, -1.45, 5.5], [-12.337, -11.634, 5.63], [-8.225, -8.726, 5.63], [-12.337, -8.726, 5.63], [-8.225, -5.818, 5.63], [-4.112, -2.909, 5.63], [-8.225, -2.909, 5.63], [-4.112, 2.907, 5.63], [-4.112, -0.001, 5.63], [-12.338, -10.178, 7.602], [-8.225, -7.27, 7.602], [-12.338, -7.27, 7.602], [-8.225, -4.362, 7.602], [-4.113, -1.454, 7.602], [-4.113, -4.362, 7.602], [-12.338, -13.086, 7.602], [-4.113, 1.454, 7.602], [-14.394, -11.632, 7.602], [-10.282, -8.724, 7.602], [-10.282, -11.632, 7.602], [-10.282, -5.816, 7.602], [-6.169, -2.908, 7.602], [-6.169, -5.816, 7.602], [-2.056, 0.0, 7.602], [-6.169, 0.0, 7.602], [-14.414, -10.16, 9.61], [-10.281, -7.27, 9.649], [-10.295, -10.145, 9.647], [-6.155, -7.304, 9.647], [-6.148, -1.489, 9.672], [-6.149, -4.379, 9.61], [-2.077, 1.49, 9.672], [-2.056, -1.453, 9.619], [-12.389, -11.618, 9.641], [-8.225, -8.724, 9.691], [-12.332, -8.699, 9.627], [-8.232, -5.841, 9.627], [-4.135, -2.926, 9.605], [-8.174, -2.921, 9.641], [0.023, 0.019, 9.605], [-4.112, 0.001, 9.665], [-12.302, -10.247, 11.627], [-8.102, -7.271, 11.732], [-12.461, -7.269, 11.732], [-8.261, -4.291, 11.63], [-4.152, -1.333, 11.823], [-4.03, -4.395, 11.804], [-12.42, -13.054, 11.803], [-4.073, 1.331, 11.823], [-14.479, -11.535, 11.706], [-10.354, -8.685, 11.716], [-10.303, -11.635, 11.598], [-10.209, -5.856, 11.716], [-6.083, -3.005, 11.705], [-6.148, -5.813, 11.597], [-1.984, -0.002, 11.592], [-6.241, 0.003, 11.592], [-19.266, -11.767, 14.069], [-16.582, -11.929, 13.999], [-18.01, -9.336, 14.074], [-20.433, -14.252, 13.999], [-17.748, -14.414, 14.07], [-21.63, -16.701, 14.054], [-23.118, -13.937, 14.074], [-25.442, -19.025, 14.067], [-22.839, -19.153, 13.999], [-24.271, -16.528, 13.979], [-26.514, -21.567, 13.999], [-23.911, -21.696, 14.067], [-27.722, -24.021, 14.054], [-29.195, -21.286, 13.979], [-19.962, -10.392, 16.273], [-17.314, -10.621, 16.285], [-14.657, -10.822, 16.259], [-21.165, -12.881, 16.273], [-18.507, -13.091, 16.271], [-22.358, -15.36, 16.259], [-19.701, -15.56, 16.285], [-26.161, -17.641, 16.266], [-23.525, -17.848, 16.267], [-20.887, -18.066, 16.252], [-27.305, -20.173, 16.266], [-24.676, -20.361, 16.288], [-28.466, -22.656, 16.252], [-25.828, -22.874, 16.267], [-19.242, -11.741, 18.504], [-16.598, -11.948, 18.504], [-18.066, -9.248, 18.504], [-20.417, -14.233, 18.504], [-17.773, -14.441, 18.504], [-21.592, -16.726, 18.504], [-23.06, -14.026, 18.504], [-25.411, -19.011, 18.504], [-22.767, -19.219, 18.504], [-24.236, -16.518, 18.504], [-26.586, -21.504, 18.504], [-23.942, -21.711, 18.504], [-27.761, -23.996, 18.504], [-29.23, -21.296, 18.504], [-19.976, -10.39, 20.726], [-17.332, -10.598, 20.726], [-14.688, -10.806, 20.726], [-21.151, -12.883, 20.726], [-18.507, -13.091, 20.726], [-22.326, -15.376, 20.726], [-19.682, -15.583, 20.726], [-26.145, -17.661, 20.726], [-23.501, -17.868, 20.726], [-20.857, -18.076, 20.726], [-27.32, -20.153, 20.726], [-24.676, -20.361, 20.726], [-28.495, -22.646, 20.726], [-25.851, -22.854, 20.726]]}, "notes_on_the_results": {"warnings": ["The ceramic itself would cleave for less than the work of adhesion, at 4.16 J/m²."]}, "run_times": ["search of a film's placings with PET-MAD (120 atoms): 51 s on 16 vCPUs (Intel Xeon).", "r²SCAN+rVV10 relaxation of a slab, 5 runs (56 to 120 atoms): 66 to 789 s each on 16 vCPUs (AMD EPYC, Intel Xeon)."]}